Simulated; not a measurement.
{"material": "amorphous SiO₂/largely crystalline HfO₂ with an oxide layer of 50% B and 50% In", "family": "dipole layers between amorphous silica and largely crystalline hafnia", "design": {"dopant": "B", "codopant": "In", "share": 50}, "added_cations_1e14_per_cm2": {"B": 3.63, "In": 3.63}, "method": "Learned potentials made this structure. NEP89 quenched the two films, and PET-MAD relaxed them, and then, with every mass set to 25 u, melted the middle of the stack at 5000 K, held it at 3200 K for 4.5 ps, cooled it to 1400 K in 9 ps and then to 100 K, and relaxed it. r²SCAN at 500 eV (PAW, Γ point, dipole correction) then relaxed it for up to 12 steps, towards 0.12 eV/Å. Atoms tagged 0 stayed where the potentials put them, and those tagged 2 moved as one body. The undoped stacks' and crystalline oxides' values were calculated beforehand in the DFT code, with the same PAW files. A threshold shift is the vacuum step of a blank, which is the same stack with a layer of HfO₂, less this stack's.", "check_against_measurements": "This method missed its check: for six elements, differences between mean shifts were 0.32 V off, where 0.25 was allowed and predicting no change gives 0.44. That supports a large change's direction, and not its size. The other quantities are unchecked. No measured shift was compared for B. No measured shift was compared for In.", "limits": "There is no silicon channel, gate metal or fixed charge, and the layer was put at the interface by hand. The potentials have no explicit long-range electrostatics. PET-MAD's energies favour large dipoles more than r²SCAN's do, so it probably exaggerates differences between layers. The slab's free faces can set its gap. The melt's height is fixed by an assumed volume for each oxide, which the added thickness mostly repeats.", "note": "This is one small glass. Its step scatters from glass to glass by 0.6 to 1.2 V, depending on the layer, so only the mean of many is a prediction. A state's shares are as the DFT code divides it among the atoms, and another division would give other shares.", "zero_of_the_shifts": "The blank only adds HfO₂ to HfO₂, which should shift nothing, yet its vacuum step lies 0.26 ± 0.05 V from that of the stack with no layer, for an unknown cause. So the zero of these shifts is unsure by about that much, and those from the blank were mostly more negative than the measured ones. This layer's mean shift is negative from the blank and positive from the stack with no layer, so the calculation doesn't show which way it moves a threshold.", "threshold_shift_of_all_cells_V": {"mean": -0.071, "standard_error": 0.074, "cells": 126, "mean_from_the_stack_with_no_layer": 0.189}, "r2SCAN": {"vacuum_step_hafnia_less_silica_eV": -1.509, "slab_gap_eV": 3.382, "highest_filled_state_shares": {"O": 0.94, "Si": 0.0, "Hf": 0.04, "B": 0.01, "In": 0.0}, "lowest_empty_state_shares": {"O": 0.5, "Si": 0.02, "Hf": 0.05, "B": 0.0, "In": 0.43}, "threshold_shift_V": -0.04, "largest_force_left_eV_per_angstrom": 0.119, "dopants": {"B": {"effective_coordination_number": 3.19, "oxygen_bond_angstrom": 1.397, "share_of_its_oxygens_on_Si": 0.33, "share_of_its_oxygens_on_Hf": 0.67}, "In": {"effective_coordination_number": 4.81, "oxygen_bond_angstrom": 2.142, "share_of_its_oxygens_on_Si": 0.29, "share_of_its_oxygens_on_Hf": 0.71}}, "Si_O_Si_bridges": 41, "oxygens_on_one_Si": 14, "O_O_bonds": 0}, "structure_from_the_learned_potentials": {"cell_angstrom": [10.5, 10.5, 29.0], "elements": "O O Si O O O O O O O Si O O O Si Si O O Si Si O O Si Si O O Si O Si Si O Si Si Si Si Si O Si Si O Si O Si O O O O O Si O O O O O O Si O O O O O O O Si O O Si O O O O O Hf O O Hf O O O O O Hf Hf Hf O Hf O O O O Hf O O O Hf O O Hf Hf O O O O O O O Hf O O O Hf Hf Hf O O O O O O O O Hf O O O Hf Hf Hf O Hf O Hf O O Hf O O O O Hf Hf Hf O O B O O B In B In In O O O O O O O O O O In B", "tags": "01011101001011010000100101111100011100000000010100001111011111011111100021121221221111222221221111221121121221112112212122112112122221121122122111111111111111111111", "positions_angstrom": [[8.918, 8.432, 8.551], [0.839, 4.422, 12.865], [9.775, 1.052, 7.317], [8.115, 10.377, 10.233], [8.711, 7.92, 11.088], [5.761, 0.317, 11.25], [4.837, 8.443, 8.149], [2.774, 4.392, 10.004], [6.283, 1.078, 8.765], [0.777, 1.049, 6.73], [5.701, 8.082, 13.664], [5.702, 6.305, 5.72], [0.498, 0.755, 11.41], [4.731, 6.414, 10.064], [7.134, 6.383, 6.593], [0.145, 0.632, 12.985], [3.78, 4.45, 5.466], [2.109, 9.531, 5.605], [1.842, 8.138, 6.446], [5.511, 2.351, 8.119], [7.086, 8.935, 13.855], [2.535, 3.349, 7.419], [4.111, 5.93, 6.116], [7.942, 3.868, 10.647], [6.579, 3.515, 7.896], [9.07, 0.774, 13.196], [0.494, 1.629, 10.045], [4.523, 4.888, 12.145], [10.029, 7.182, 11.633], [8.051, 8.787, 9.913], [4.159, 5.885, 7.74], [8.142, 3.76, 7.618], [2.794, 3.078, 8.988], [3.193, 4.743, 16.195], [3.668, 5.466, 10.871], [10.477, 4.31, 11.526], [8.94, 2.442, 7.018], [2.239, 0.499, 6.303], [9.228, 8.556, 6.96], [8.087, 7.658, 6.191], [5.133, 6.892, 8.583], [8.111, 5.044, 6.593], [3.501, 2.99, 6.155], [4.367, 2.756, 9.188], [4.866, 2.257, 6.645], [0.36, 3.203, 10.408], [2.849, 6.98, 5.797], [6.886, 4.96, 11.221], [3.508, 9.333, 8.478], [3.264, 0.193, 7.584], [6.653, 6.576, 8.135], [2.259, 8.384, 8.015], [6.416, 8.537, 10.115], [2.584, 6.534, 11.366], [2.667, 4.057, 14.864], [5.201, 9.324, 10.934], [0.204, 7.961, 6.503], [9.917, 6.96, 13.237], [7.261, 2.411, 10.695], [6.318, 6.579, 13.326], [4.906, 8.609, 12.352], [3.236, 3.8, 17.513], [8.663, 4.085, 9.129], [6.895, 0.933, 10.262], [3.794, 9.518, 10.085], [8.986, 3.804, 11.888], [6.077, 5.056, 12.665], [1.982, 1.737, 9.406], [3.776, 1.918, 19.471], [9.102, 10.183, 6.708], [2.8, 1.732, 5.372], [9.939, 0.973, 8.937], [10.264, 7.958, 23.201], [5.101, 10.308, 19.921], [7.32, 7.014, 16.398], [6.764, 2.71, 23.204], [1.62, 5.167, 19.848], [1.517, 4.003, 23.575], [3.264, 1.235, 21.814], [6.319, 7.243, 18.689], [10.262, 9.209, 21.618], [3.264, 2.709, 23.201], [6.802, 3.76, 19.394], [10.359, 9.249, 19.372], [4.622, 5.506, 16.2], [8.356, 6.434, 18.09], [8.514, 1.564, 23.628], [3.264, 6.486, 21.816], [6.765, 6.485, 21.815], [8.512, 9.253, 23.576], [8.514, 5.373, 22.103], [1.341, 1.025, 16.161], [10.265, 6.487, 21.812], [1.513, 1.562, 23.626], [0.444, 9.533, 16.254], [5.023, 4.68, 19.837], [8.658, 2.655, 19.144], [10.224, 3.887, 19.498], [3.264, 7.959, 23.203], [5.013, 1.563, 23.627], [1.524, 0.104, 19.98], [2.406, 8.118, 13.063], [10.263, 1.236, 21.815], [1.249, 2.7, 19.039], [8.693, 7.91, 19.485], [5.014, 6.813, 23.628], [6.924, 8.973, 19.523], [6.763, 9.208, 21.619], [10.263, 3.96, 21.621], [0.23, 3.088, 15.681], [8.052, 0.991, 18.048], [0.719, 4.786, 14.78], [6.765, 7.958, 23.202], [3.509, 7.382, 18.103], [1.342, 7.88, 19.804], [5.01, 4.004, 23.576], [8.51, 4.005, 23.578], [9.223, 5.307, 15.283], [6.764, 1.236, 21.816], [1.866, 5.768, 16.401], [8.516, 6.812, 23.628], [5.014, 0.122, 22.103], [8.461, 10.424, 19.962], [7.8, 1.764, 16.071], [3.264, 3.959, 21.618], [3.215, 3.814, 19.488], [5.234, 7.214, 16.856], [1.512, 0.123, 22.1], [4.069, 0.358, 17.891], [5.014, 5.373, 22.103], [5.013, 9.253, 23.576], [8.512, 0.124, 22.102], [6.763, 3.958, 21.62], [0.944, 1.726, 13.893], [2.156, 1.044, 18.185], [1.512, 9.253, 23.574], [7.272, 4.558, 17.598], [8.349, 5.138, 19.939], [3.264, 9.207, 21.618], [10.264, 2.709, 23.204], [1.382, 6.631, 18.234], [1.513, 5.373, 22.103], [1.512, 6.813, 23.628], [1.638, 8.31, 15.252], [0.871, 1.97, 15.24], [6.102, 1.824, 18.798], [1.723, 9.566, 17.839], [1.601, 8.715, 13.968], [8.472, 7.305, 14.651], [1.982, 7.619, 11.867], [7.923, 0.135, 14.716], [3.196, 8.996, 19.437], [10.177, 5.351, 18.14], [9.146, 9.164, 15.505], [6.559, 4.049, 13.835], [10.288, 5.777, 10.857], [9.883, 0.128, 17.837], [10.34, 7.848, 17.576], [0.83, 8.106, 11.306], [6.964, 9.872, 17.779], [0.708, 9.752, 13.701], [4.944, 8.121, 15.088], [7.688, 3.898, 15.557], [4.822, 1.005, 18.955]]}, "structure_after_r2SCAN": {"cell_angstrom": [10.5, 10.5, 29.0], "elements": "O O Si O O O O O O O Si O O O Si Si O O Si Si O O Si Si O O Si O Si Si O Si Si Si Si Si O Si Si O Si O Si O O O O O Si O O O O O O Si O O O O O O O Si O O Si O O O O O Hf O O Hf O O O O O Hf Hf Hf O Hf O O O O Hf O O O Hf O O Hf Hf O O O O O O O Hf O O O Hf Hf Hf O O O O O O O O Hf O O O Hf Hf Hf O Hf O Hf O O Hf O O O O Hf Hf Hf O O B O O B In B In In O O O O O O O O O O In B", "tags": "01011101001011010000100101111100011100000000010100001111011111011111100021121221221111222221221111221121121221112112212122112112122221121122122111111111111111111111", "positions_angstrom": [[8.918, 8.432, 8.551], [0.901, 4.512, 12.618], [9.775, 1.052, 7.317], [8.128, 10.35, 10.216], [8.636, 7.857, 11.065], [5.782, 0.32, 11.245], [4.837, 8.443, 8.149], [2.71, 4.408, 9.953], [6.283, 1.078, 8.765], [0.777, 1.049, 6.73], [5.58, 8.037, 13.492], [5.702, 6.305, 5.72], [0.548, 0.638, 11.299], [4.731, 6.412, 10.055], [7.134, 6.383, 6.593], [0.108, 0.61, 12.841], [3.78, 4.45, 5.466], [2.109, 9.531, 5.605], [1.842, 8.138, 6.446], [5.511, 2.351, 8.119], [6.957, 8.9, 13.61], [2.535, 3.349, 7.419], [4.111, 5.93, 6.116], [7.901, 3.875, 10.613], [6.579, 3.515, 7.896], [9.03, 0.712, 13.005], [0.51, 1.593, 10.005], [4.358, 4.924, 12.101], [10.019, 7.161, 11.493], [8.027, 8.77, 9.891], [4.159, 5.885, 7.74], [8.142, 3.76, 7.618], [2.794, 3.078, 8.988], [3.036, 4.639, 15.89], [3.582, 5.514, 10.794], [10.464, 4.37, 11.351], [8.94, 2.442, 7.018], [2.239, 0.499, 6.303], [9.228, 8.556, 6.96], [8.087, 7.658, 6.191], [5.133, 6.892, 8.583], [8.111, 5.044, 6.593], [3.501, 2.99, 6.155], [4.367, 2.756, 9.188], [4.866, 2.257, 6.645], [0.275, 3.144, 10.36], [2.849, 6.98, 5.797], [6.724, 4.876, 11.088], [3.508, 9.333, 8.478], [3.264, 0.193, 7.584], [6.653, 6.576, 8.135], [2.259, 8.384, 8.015], [6.392, 8.557, 10.069], [2.508, 6.65, 11.128], [2.449, 3.98, 14.578], [5.181, 9.355, 10.875], [0.204, 7.961, 6.503], [9.954, 6.851, 13.099], [7.371, 2.362, 10.723], [6.23, 6.541, 13.171], [4.778, 8.563, 12.204], [3.101, 3.67, 17.183], [8.663, 4.085, 9.129], [6.924, 0.92, 10.252], [3.773, 9.585, 10.058], [8.957, 4.015, 11.835], [5.935, 5.018, 12.533], [2.001, 1.737, 9.403], [3.592, 1.91, 19.172], [9.102, 10.183, 6.708], [2.8, 1.732, 5.372], [9.939, 0.973, 8.937], [10.044, 7.926, 22.849], [4.885, 10.28, 19.563], [7.132, 7.002, 16.112], [6.544, 2.678, 22.851], [1.414, 5.154, 19.507], [1.297, 3.971, 23.223], [3.044, 1.202, 21.462], [6.113, 7.201, 18.405], [10.042, 9.177, 21.265], [3.044, 2.676, 22.849], [6.593, 3.735, 19.059], [10.151, 9.218, 19.04], [4.449, 5.427, 15.871], [8.177, 6.417, 17.771], [8.294, 1.532, 23.276], [3.044, 6.453, 21.464], [6.545, 6.452, 21.463], [8.292, 9.221, 23.223], [8.294, 5.34, 21.751], [1.096, 1.129, 15.921], [10.045, 6.455, 21.46], [1.293, 1.53, 23.274], [0.279, 9.564, 15.935], [4.813, 4.667, 19.491], [8.46, 2.638, 18.794], [10.017, 3.872, 19.154], [3.044, 7.926, 22.85], [4.793, 1.53, 23.275], [1.299, 0.096, 19.641], [2.35, 8.135, 12.922], [10.043, 1.204, 21.463], [1.054, 2.698, 18.724], [8.483, 7.897, 19.15], [4.794, 6.78, 23.275], [6.705, 8.947, 19.178], [6.543, 9.176, 21.267], [10.043, 3.927, 21.269], [-0.03, 3.18, 15.347], [7.862, 0.957, 17.738], [0.559, 4.91, 14.493], [6.545, 7.925, 22.85], [3.323, 7.337, 17.798], [1.155, 7.877, 19.468], [4.79, 3.971, 23.224], [8.29, 3.972, 23.225], [9.052, 5.339, 15.054], [6.544, 1.203, 21.464], [1.736, 5.684, 16.149], [8.296, 6.78, 23.276], [4.794, 0.09, 21.75], [8.24, 10.403, 19.622], [7.66, 1.719, 15.783], [3.044, 3.926, 21.265], [3.012, 3.795, 19.155], [5.045, 7.12, 16.59], [1.292, 0.091, 21.748], [3.891, 0.409, 17.52], [4.794, 5.341, 21.751], [4.793, 9.22, 23.224], [8.292, 0.092, 21.75], [6.543, 3.925, 21.267], [0.843, 1.798, 13.652], [1.982, 1.068, 17.866], [1.292, 9.221, 23.221], [7.076, 4.546, 17.286], [8.151, 5.109, 19.605], [3.044, 9.175, 21.266], [10.044, 2.676, 22.851], [1.175, 6.626, 17.904], [1.293, 5.341, 21.751], [1.292, 6.78, 23.276], [1.456, 8.151, 15.096], [0.684, 2.078, 14.98], [5.909, 1.808, 18.47], [1.572, 9.581, 17.497], [1.533, 8.66, 13.857], [8.332, 7.27, 14.38], [1.92, 7.696, 11.708], [7.767, 0.101, 14.443], [3.003, 8.99, 19.081], [9.979, 5.337, 17.804], [8.996, 9.121, 15.21], [6.429, 3.982, 13.653], [10.319, 5.82, 10.63], [9.681, 0.075, 17.505], [10.162, 7.844, 17.263], [0.742, 8.187, 11.195], [6.763, 9.844, 17.44], [0.709, 9.79, 13.665], [4.784, 8.105, 14.879], [7.611, 3.841, 15.314], [4.625, 1.014, 18.603]]}, "run_times": ["melt and quench of 2 cells with the learned potential PET-MAD, 64 runs (164 atoms): 2,041 to 6,182 s each on 4 vCPUs (AMD EPYC, Intel Xeon).", "r²SCAN relaxation, 128 runs (164 atoms): 115 to 1,090 s each on 16 vCPUs (AMD EPYC, Intel Xeon).", "HSE06 single point, 4 runs (164 atoms): 442 to 849 s each on 16 vCPUs (AMD EPYC, Intel Xeon)."]}